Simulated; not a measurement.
{"formula": "BaDy2PdO5", "space_group": "P4/mbm", "property": "point defect", "of": {"defect": "F on O's site", "site": ["O", "2b", 0, 0, 0.5]}, "method": {"name": "r²SCAN supercell at one k-point, searched from several starting structures in PBEsol, corrected for its size, and set against HSE06's band edges", "program": "VASP 6.6.1, with our DFT code for the band edges and the permittivity, and pydefect 0.10.1 for the correction"}, "notes": ["Only the nearest neighbours are listed, so longer bonds may be left out.", "The remaining notes are on the crystal's structure and ground state.", "Dy is calculated as trivalent, with its 4f electrons held in the core, so their moment and levels are left out. Its PAW file is pslibrary's, regenerated with an added f projector that was set by agreement with VASP.", "The gap in r²SCAN is usually too narrow, but the 4f levels that are left out, above all Pr's and Tb's, can really lie inside a wide gap, and make the real one narrower still."], "caution": "Some of these results are doubtful; see the notes after them.", "structure": {"cell": {"a": 6.512, "c": 5.855}, "sites": [["Ba", "2a", 0, 0, 0], ["Dy", "4h", 0.1731, 0.6731, 0.5], ["Pd", "2d", 0, 0.5, 0], ["O", "2b", 0, 0, 0.5], ["O", "8k", 0.3591, 0.8591, 0.259]], "relaxed_in": "r²SCAN", "starting_structure": "a measured one from the Crystallography Open Database"}, "values": {"stable_charges": null, "transition_levels": null, "formation_energy_with_fermi_level_at_valence_band_top_eV": null, "formation_energy_with_fermi_level_in_mid_gap_eV": null}, "ground_state": {"method": "r²SCAN", "program": "our DFT code", "energy_above_hull_meV_per_atom": 0, "magnetic_order_without_4f_moments": "none"}, "notes_on_the_results": {"notes": ["Charges from +1 to −1 were calculated, in a supercell of 72 atoms whose images lie 10.9 Å apart. There, at one mean-value k-point, away from Γ, VASP relaxed eleven defect structures with PBEsol, and then, with r²SCAN, the best at each charge that the defect held. A relaxation stops, often at its first step in the second functional, once it is predicted to gain under 4 meV more in the first or 8 meV in the second, and that gain is counted. One that runs out of steps may have up to 50 meV left. The size correction (after Kumagai and Oba) uses a static permittivity of 23. Of two sites it is on the one that is lowest at a charge of +1, by 1.28 eV in PBEsol. Its other charges were started only there, and on another site its levels may differ.", "The band edges are HSE06's, by our DFT code, 3.9 eV apart. Aligned by the mean electrostatic potential, HSE06's valence-band top lies 0.80 eV below r²SCAN's, and its conduction-band bottom 0.60 eV above r²SCAN's, whose gap is 2.49 eV with the supercell's settings. The 4f electrons of Dy are held in the core, so any band edge, level or trapping that they would bring is left out. Unless it is said below, a deep level stays put while those edges move, so its depth changes by that edge's shift.", "The defect's levels aren't settled, since at a charge of −1 a run didn't finish or didn't settle.", "The study goes on without counting those runs of the defect, so none of the numbers below is settled. That leaves no calculated state at a charge of −1, though one there may be stable. It may lie far lower, so any formation energy below may be far too high, and any charge beyond those that were calculated is a guess. As the Fermi level rises through the gap, the defect's charge goes from +1 to 0. (+1/0) lies 2.85 eV above the valence-band top and 1.04 eV below the conduction-band bottom: its electron traps itself on a single Pd (one with 4 O neighbours). That comes from the closed shell's own orbital, counted from the band edge, which avoids the self-interaction that spreads such a carrier. This level moves with that edge, so HSE06's shift is no part of its depth.", "At a charge of +1, it has 4 Dy at 2.51 Å, 8 O at 2.82 Å and 2 Ba at 2.98 Å, where O had 4 Dy at 2.41 Å, 8 O at 2.88 Å and 2 Ba at 2.93 Å. At a charge of 0 the defect has the trapped electron. 52% of its orbital is on one Pd, with 33% in all on four O nearby. The Pd's 4 bonds to O, of 2.00 Å, lengthen by 0.11 Å.", "Formation energy, not settled: 0.68 eV with the Fermi level in mid-gap (−1.27 eV at the valence-band top and 1.58 eV at the conduction-band bottom), under the conditions of growth that favour the defect most, with chemical potentials, counted from the elements at 0 K, of −3.80 eV for F and −1.20 eV for O, in equilibrium with elemental Pd, solid Dy₂O₃ from the Materials Project and solid BaF₂ from the Materials Project. Where the energy is below zero, the defect would form until it had moved the Fermi level.", "At a charge of 0 the defect can capture a hole from the valence-band top, which frees 2.85 eV. Its luminescence isn't settled, since its levels aren't, so these numbers are only for information. The atoms then move, by 2.0 amu^½ Å in mass-weighted distance, and give 0.92 eV to phonons, so the emission peaks at 1.93 eV. Of that relaxation, 0.26 eV is the correction for the cell's size, mostly for the ions' polarisation beyond it. The motion and its forces are only those within the cell. By the forces that set off that motion, the phonons' mean energy is 68 meV, and so the Huang–Rhys factor is 14. That makes the band 0.59 eV wide at half its height in the cold, and 0.63 eV at 300 K. The two states' parabolas cross 1.0 eV up, which is the classical barrier to capture without light. Any error in HSE06's gap passes into these energies.", "At a charge of −1 at least one starting structure didn't settle, or rearranged the whole cell, and is left out. At a charge of −1 the extra electrons spread widely from each of the search's usual starting structures that settled in PBEsol, whose conduction band lies too low. A DX centre isn't ruled out."], "on_the_method": {"known_error": "Twenty donors' levels were 0.15 eV from measured ones on average, but the seven deeper than 0.1 eV were 0.4 off and the worst 1.4; formation energies were 0.5 eV off for Schottky and Frenkel pairs, nearly all in halides, and a like calculation of neutral oxygen vacancies was 0.8 eV off."}}, "run_times": {"this_property": ["Our DFT code, r²SCAN single point (18 atoms, 36 k-points): 13 s on 4 vCPUs (Intel Xeon).", "Our DFT code, HSE06 single point with band energies (18 atoms, 36 k-points, bands at 6 k-points): 2.6 min on 16 vCPUs (Intel Xeon).", "Our DFT code, r²SCAN single point with band energies (18 atoms, 5×5×5 k-mesh, bands at 4 k-points): 21 s on 4 vCPUs (Intel Xeon).", "Our DFT code, r²SCAN DFPT Γ-point phonons, permittivity and Born charges with their ground state (18 atoms, 54 k-points, 96-point k-mesh for the field's response in a reduced basis): 4.4 min on 16 vCPUs (AMD EPYC).", "pydefect, finite-size charge corrections, 10 runs: 2 to 3 s each on 4 vCPUs, summing to 23 s.", "Its runs, timed or not, include those on the perfect crystal, and any on an element, but not those behind its hull of competing phases."]}}